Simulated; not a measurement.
{"formula": "CaPbF6", "space_group": "Fm-3m", "property": "electric field gradients and quadrupole couplings", "method": {"name": "r²SCAN", "program": "dft", "known_error": "In our tests on 74 crystals, 83 quadrupole couplings of various elements lay typically 10% from the measured ones, and within 25% four times in five, though small ones can be far off."}, "notes": ["The gradients are for atoms at rest. Vzz is the tensor's principal value of largest size.", "Spin–orbit coupling is left out, which can move the gradients at and beside Pb. In our tests it moved some heavy elements' by next to nothing, and Bi's in Bi₂Se₃ by over half.", "The remaining notes are on the crystal's structure and ground state.", "The gap of a halide in r²SCAN is typically 25 to 35% too narrow, by our tests."], "values": {"sites": {"Ca": {"Vzz_1e21_V_per_m2": 0.0}, "Pb": {"Vzz_1e21_V_per_m2": 0.0}, "F": {"Vzz_1e21_V_per_m2": 14.3, "asymmetry": 0.0, "Vzz_axis": "along ⟨100⟩ (along its bonds to Ca and Pb)"}}}, "structure": {"cell": {"a": 8.622}, "sites": [["Ca", "4a", 0, 0, 0], ["Pb", "4b", 0.5, 0.5, 0.5], ["F", "24e", 0.2603, 0, 0]], "relaxed_in": "r²SCAN", "starting_structure": "a calculated one from the Materials Project"}, "ground_state": {"method": "r²SCAN", "program": "dft", "energy_above_hull_meV_per_atom": 8, "magnetic_order": "none"}, "notes_on_the_results": {"notes": ["Among the atoms of F, Vzz lies along 3 different directions.", "By Löwdin's projections, F's p orbital along the axis of Vzz holds 1.73 electrons, and the two across it 1.94 each on average. These counts move charge from anions to cations, so they compare only between sites with like neighbours, and to about 0.03 electron. In our tests such counts followed large changes of a gradient, but not always those of about 10%."]}, "run_times": {"this_property": ["r²SCAN single point with electric field gradients (8 atoms, 6×6×6 k-mesh): 4 s on 4 vCPUs (AMD EPYC).", "r²SCAN single point (8 atoms, 6×6×6 k-mesh): 6 s on 4 vCPUs (AMD EPYC).", "Together these used 40 vCPU-seconds."]}}